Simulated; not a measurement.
{"formula": "PtPS", "space_group": "P2_13", "property": "band gap", "method": {"name": "HSE06, without phonons or spin–orbit coupling, but for the values that name the coupling", "program": "dft", "known_error": "In our tests HSE06 closed several narrow gaps, of up to 0.3 eV, and an optical one of 0.75 eV. A zero can also be false where the real crystal has a lower symmetry."}, "notes": ["The calculation keeps the crystal's symmetry, so it could miss a gap that needs orbitals or charges to order, or atoms to pair."], "structure": {"cell": {"a": 5.841}, "sites": [["Pt", "4a", 0.0144, 0.0144, 0.0144], ["P", "4a", 0.6076, 0.6076, 0.6076], ["S", "4a", 0.397, 0.397, 0.397]], "relaxed_in": "r²SCAN", "starting_structure": "a calculated one from the Alexandria database"}, "values": {"band_gap_eV": 0.0, "band_gap_with_spin_orbit_eV": 0.0}, "ground_state": {"method": "r²SCAN", "program": "dft", "energy_above_hull_meV_per_atom": 112, "band_gap_eV": 0.0, "band_gap_with_spin_orbit_eV": 0.0, "magnetic_order": "none"}, "notes_on_the_results": {"notes": ["When HSE06 is made self-consistent with spin–orbit coupling, there is still no gap.", "The remaining notes are on the crystal's structure and ground state.", "The crystal lies 112 meV per atom above another structure of this formula, one built by analogy with a form of PdPS, in space group Pbcn."]}, "run_times": {"this_property": ["HSE06 single point with band energies (12 atoms, 5×5×5 k-mesh, bands at 7 k-points): 95 s on 16 vCPUs (Intel Xeon).", "HSE06 single point (12 atoms, 5×5×5 k-mesh): 10 s on 16 vCPUs (AMD EPYC).", "r²SCAN+SOC single point with band energies (12 atoms, 128 k-points, with a search for the band edges over many further k-points): 32 s on 16 vCPUs (Intel Xeon).", "HSE06+SOC single point with band energies (12 atoms, 5×5×5 k-mesh, bands at 3 k-points): 3.8 min on 32 vCPUs (Intel Xeon).", "Together these used 2.6 vCPU-hours."]}}